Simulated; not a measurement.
{"material": "amorphous SiO₂/largely crystalline HfO₂ with an oxide layer of 75% Ca and 25% Ra", "family": "dipole layers between amorphous silica and largely crystalline hafnia", "design": {"dopant": "Ca", "codopant": "Ra", "share": 25}, "added_cations_1e14_per_cm2": {"Ca": 5.44, "Ra": 1.81}, "method": "Learned potentials made this structure. NEP89 quenched the two films, and PET-MAD relaxed them, and then, with every mass set to 25 u, melted the middle of the stack at 5000 K, held it at 3200 K for 4.5 ps, cooled it to 1400 K in 9 ps and then to 100 K, and relaxed it. r²SCAN at 500 eV (PAW, Γ point, dipole correction) then relaxed it for up to 12 steps, towards 0.12 eV/Å. Atoms tagged 0 stayed where the potentials put them, and those tagged 2 moved as one body. The undoped stacks' and crystalline oxides' values were calculated beforehand in the DFT code, with the same PAW files. A threshold shift is the vacuum step of a blank, which is the same stack with a layer of HfO₂, less this stack's.", "check_against_measurements": "This method missed its check: for six elements, differences between mean shifts were 0.32 V off, where 0.25 was allowed and predicting no change gives 0.44. That supports a large change's direction, and not its size. The other quantities are unchecked. No measured shift was compared for Ca. No measured shift was compared for Ra.", "limits": "There is no silicon channel, gate metal or fixed charge, and the layer was put at the interface by hand. The potentials have no explicit long-range electrostatics. PET-MAD's energies favour large dipoles more than r²SCAN's do, so it probably exaggerates differences between layers. The slab's free faces can set its gap. The melt's height is fixed by an assumed volume for each oxide, which the added thickness mostly repeats.", "note": "This is one small glass. Its step scatters from glass to glass by 0.6 to 1.2 V, depending on the layer, so only the mean of many is a prediction. A state's shares are as the DFT code divides it among the atoms, and another division would give other shares.", "zero_of_the_shifts": "The blank only adds HfO₂ to HfO₂, which should shift nothing, yet its vacuum step lies 0.26 ± 0.05 V from that of the stack with no layer, for an unknown cause. So the zero of these shifts is unsure by about that much, and those from the blank were mostly more negative than the measured ones.", "threshold_shift_of_all_cells_V": {"mean": -1.107, "standard_error": 0.083, "cells": 127, "mean_from_the_stack_with_no_layer": -0.846}, "r2SCAN": {"vacuum_step_hafnia_less_silica_eV": -0.361, "slab_gap_eV": 4.061, "highest_filled_state_shares": {"O": 0.95, "Si": 0.0, "Hf": 0.03, "Ca": 0.02, "Ra": 0.01}, "lowest_empty_state_shares": {"O": 0.42, "Si": 0.0, "Hf": 0.57, "Ca": 0.01, "Ra": 0.0}, "threshold_shift_V": -1.227, "largest_force_left_eV_per_angstrom": 0.1, "dopants": {"Ca": {"effective_coordination_number": 4.94, "oxygen_bond_angstrom": 2.393, "share_of_its_oxygens_on_Si": 0.25, "share_of_its_oxygens_on_Hf": 0.84}, "Ra": {"effective_coordination_number": 5.57, "oxygen_bond_angstrom": 2.786, "share_of_its_oxygens_on_Si": 0.45, "share_of_its_oxygens_on_Hf": 0.82}}, "Si_O_Si_bridges": 44, "oxygens_on_one_Si": 8, "O_O_bonds": 0}, "structure_from_the_learned_potentials": {"cell_angstrom": [10.5, 10.5, 29.0], "elements": "O Si O O Si O O O O O O O Si Si O O Si Si O O Si O O O O O O Si Si O Si Si O Si Si Si O Si O O O Si Si O O O O O Si Si O O Si Si O O O O O O Si O O O O Si O O O O Si O O O O Hf O O Hf O O O O O O O Hf O O O O O O Hf O O O O Hf O O O Hf Hf O O Hf Hf O O O O O O O O Hf O Hf O Hf Hf O Hf O Hf O Hf O Hf Hf O Hf O O Hf O Hf Hf O O Hf O Hf Ca Ra O O Ca O Ca O O O O Ca Ra Ca O Ca", "tags": "1110101000100111000001001001111110110001010111110001001000010100101100101222221122111122212121221122121111222111111212221222212121112121222112111111111111111111", "positions_angstrom": [[2.184, 5.53, 10.054], [2.4, 9.224, 12.232], [10.237, 1.793, 10.708], [10.174, 3.996, 5.3], [6.136, 2.162, 11.795], [6.128, 1.006, 5.777], [5.73, 1.636, 10.325], [4.032, 7.667, 8.401], [0.287, 7.834, 7.615], [8.171, 8.088, 7.965], [3.723, 1.453, 14.872], [9.475, 1.37, 5.691], [5.433, 10.312, 6.672], [2.912, 4.253, 9.5], [10.036, 8.605, 9.948], [8.914, 10.288, 11.633], [9.619, 8.668, 8.365], [2.504, 10.096, 6.933], [2.319, 4.42, 5.678], [2.261, 8.677, 6.131], [0.765, 8.012, 6.071], [6.963, 7.075, 10.039], [1.303, 0.606, 6.56], [10.314, 9.224, 5.46], [6.463, 8.297, 12.44], [5.412, 8.695, 6.354], [7.575, 3.194, 5.601], [1.846, 4.378, 13.205], [4.466, 0.386, 13.879], [4.24, 3.982, 10.398], [5.865, 7.682, 11.13], [8.764, 1.246, 10.939], [10.188, 4.263, 9.967], [4.936, 7.294, 7.097], [4.602, 4.764, 11.744], [0.684, 3.077, 10.617], [6.409, 2.52, 7.904], [6.594, 1.3, 8.965], [6.242, 6.45, 7.544], [1.927, 2.917, 9.616], [8.523, 5.543, 8.523], [10.15, 9.248, 11.477], [10.264, 0.127, 6.344], [8.092, 1.099, 9.489], [1.184, 3.363, 12.113], [5.071, 9.831, 14.962], [5.041, 6.295, 11.583], [4.927, 8.835, 10.348], [9.132, 2.937, 6.008], [0.816, 5.0, 5.932], [6.099, 10.469, 8.155], [2.528, 8.448, 10.757], [6.217, 2.586, 6.279], [9.75, 4.507, 8.397], [0.924, 5.686, 13.072], [9.269, 3.171, 7.612], [0.504, 5.069, 7.53], [4.152, 6.164, 6.22], [0.719, 6.55, 5.367], [3.508, 10.316, 12.688], [3.755, 4.588, 6.451], [3.41, 4.693, 12.835], [2.544, 9.824, 8.525], [3.454, 4.271, 8.014], [1.004, 10.037, 11.897], [7.463, 6.754, 8.537], [5.819, 3.722, 12.266], [7.779, 2.105, 11.91], [3.888, 0.28, 6.531], [4.923, 3.544, 5.952], [3.514, 8.756, 9.48], [9.679, 10.195, 7.807], [1.412, 0.926, 19.301], [2.648, 2.48, 21.68], [10.422, 2.472, 21.875], [4.052, 7.721, 22.171], [2.68, 0.723, 23.631], [7.932, 0.724, 23.632], [10.455, 2.521, 19.61], [9.676, 9.525, 18.003], [10.416, 5.968, 21.88], [7.926, 4.222, 23.646], [3.938, 6.028, 17.932], [6.79, 4.708, 19.087], [2.103, 2.729, 17.253], [1.508, 3.79, 19.53], [9.299, 4.219, 22.171], [2.676, 4.22, 23.641], [0.241, 0.717, 23.69], [10.037, 7.98, 12.428], [2.64, 5.966, 21.683], [4.604, 2.293, 17.656], [7.889, 5.966, 21.685], [8.37, 5.904, 19.485], [7.899, 2.482, 21.685], [10.423, 9.466, 21.872], [9.785, 2.512, 17.813], [5.429, 9.335, 18.247], [1.39, 2.471, 23.263], [7.929, 7.719, 23.636], [1.716, 8.51, 19.058], [5.488, 7.726, 23.7], [5.249, 0.484, 16.93], [8.375, 1.75, 16.569], [6.797, 7.274, 19.317], [9.309, 4.181, 20.109], [4.052, 4.223, 22.17], [6.641, 2.474, 23.268], [5.169, 9.471, 21.879], [6.542, 1.452, 15.66], [9.444, 0.735, 20.123], [7.718, 8.376, 16.91], [9.348, 7.883, 20.032], [4.237, 4.079, 20.003], [5.596, 1.243, 13.011], [0.238, 7.72, 23.695], [3.464, 3.147, 15.872], [5.492, 0.723, 23.693], [9.304, 7.717, 22.168], [5.485, 4.222, 23.699], [7.453, 9.132, 18.65], [4.058, 0.724, 22.167], [2.677, 7.719, 23.638], [6.636, 5.972, 23.271], [5.173, 2.475, 21.878], [9.76, 7.749, 16.761], [5.165, 5.974, 21.884], [0.168, 9.587, 19.688], [2.646, 9.47, 21.682], [5.166, 5.928, 19.404], [0.581, 7.36, 14.28], [9.552, 6.061, 17.902], [1.389, 9.467, 23.263], [7.097, 0.715, 18.133], [7.898, 9.47, 21.683], [2.997, 2.457, 19.12], [0.235, 4.218, 23.697], [9.309, 0.719, 22.165], [6.639, 9.471, 23.265], [4.09, 0.813, 20.0], [9.54, 0.688, 15.534], [1.385, 5.966, 23.267], [4.08, 7.631, 20.076], [3.549, 9.473, 19.216], [6.346, 2.546, 19.701], [4.353, 7.091, 15.572], [1.867, 3.778, 14.703], [3.298, 10.29, 17.385], [0.511, 6.431, 10.921], [9.137, 7.316, 14.936], [1.996, 6.121, 19.388], [4.838, 4.451, 15.421], [0.889, 6.315, 15.945], [0.675, 8.838, 15.708], [2.305, 8.128, 13.391], [6.631, 3.464, 14.574], [7.845, 9.489, 14.178], [1.053, 0.348, 16.647], [8.477, 3.494, 15.664], [10.473, 4.301, 16.379]]}, "structure_after_r2SCAN": {"cell_angstrom": [10.5, 10.5, 29.0], "elements": "O Si O O Si O O O O O O O Si Si O O Si Si O O Si O O O O O O Si Si O Si Si O Si Si Si O Si O O O Si Si O O O O O Si Si O O Si Si O O O O O O Si O O O O Si O O O O Si O O O O Hf O O Hf O O O O O O O Hf O O O O O O Hf O O O O Hf O O O Hf Hf O O Hf Hf O O O O O O O O Hf O Hf O Hf Hf O Hf O Hf O Hf O Hf Hf O Hf O O Hf O Hf Hf O O Hf O Hf Ca Ra O O Ca O Ca O O O O Ca Ra Ca O Ca", "tags": "1110101000100111000001001001111110110001010111110001001000010100101100101222221122111122212121221122121111222111111212221222212121112121222112111111111111111111", "positions_angstrom": [[2.144, 5.49, 10.003], [2.287, 9.228, 12.2], [10.192, 1.772, 10.728], [10.174, 3.996, 5.3], [6.097, 2.199, 11.789], [6.128, 1.006, 5.777], [5.73, 1.663, 10.3], [4.032, 7.667, 8.401], [0.287, 7.834, 7.615], [8.171, 8.088, 7.965], [3.536, 1.632, 14.677], [9.475, 1.37, 5.691], [5.433, 10.312, 6.672], [2.822, 4.181, 9.462], [9.985, 8.6, 9.946], [8.788, 10.296, 11.628], [9.619, 8.668, 8.365], [2.504, 10.096, 6.933], [2.319, 4.42, 5.678], [2.261, 8.677, 6.131], [0.765, 8.012, 6.071], [6.954, 7.096, 10.023], [1.303, 0.606, 6.56], [10.314, 9.224, 5.46], [6.284, 8.06, 12.477], [5.412, 8.695, 6.354], [7.575, 3.194, 5.601], [1.748, 4.418, 13.152], [4.326, 0.522, 13.802], [4.06, 3.785, 10.431], [5.77, 7.6, 11.077], [8.706, 1.265, 10.944], [10.136, 4.261, 9.969], [4.936, 7.294, 7.097], [4.465, 4.716, 11.669], [0.623, 3.059, 10.587], [6.409, 2.52, 7.904], [6.594, 1.3, 8.965], [6.242, 6.45, 7.544], [1.791, 2.885, 9.497], [8.523, 5.543, 8.523], [10.013, 9.249, 11.476], [10.264, 0.127, 6.344], [8.093, 1.1, 9.466], [1.185, 3.357, 12.05], [4.947, 10.032, 14.94], [4.9, 6.198, 11.266], [4.894, 8.839, 10.346], [9.132, 2.937, 6.008], [0.816, 5.0, 5.932], [6.099, 10.469, 8.155], [2.475, 8.443, 10.73], [6.217, 2.586, 6.279], [9.75, 4.507, 8.397], [0.79, 5.701, 13.001], [9.269, 3.171, 7.612], [0.504, 5.069, 7.53], [4.152, 6.164, 6.22], [0.719, 6.55, 5.367], [3.384, 10.314, 12.668], [3.755, 4.588, 6.451], [3.308, 4.766, 12.791], [2.544, 9.824, 8.525], [3.454, 4.271, 8.014], [0.886, 10.014, 11.856], [7.463, 6.754, 8.537], [5.719, 3.748, 12.254], [7.738, 2.179, 11.866], [3.888, 0.28, 6.531], [4.923, 3.544, 5.952], [3.493, 8.752, 9.479], [9.679, 10.195, 7.807], [1.061, 1.142, 19.184], [2.244, 2.676, 21.497], [10.019, 2.668, 21.691], [3.649, 7.918, 21.987], [2.277, 0.919, 23.448], [7.528, 0.92, 23.448], [10.053, 2.705, 19.438], [9.534, 9.781, 17.811], [10.012, 6.165, 21.696], [7.522, 4.419, 23.462], [3.518, 6.212, 17.885], [6.442, 4.945, 18.814], [1.873, 2.999, 17.12], [1.1, 3.968, 19.371], [8.895, 4.415, 21.987], [2.272, 4.417, 23.457], [-0.162, 0.913, 23.506], [9.847, 7.976, 12.406], [2.236, 6.162, 21.5], [4.324, 2.46, 17.601], [7.486, 6.162, 21.501], [8.022, 6.106, 19.295], [7.495, 2.678, 21.501], [10.019, 9.663, 21.688], [9.565, 2.581, 17.588], [5.188, 9.566, 18.177], [0.986, 2.667, 23.079], [7.525, 7.916, 23.452], [1.414, 8.712, 18.845], [5.084, 7.922, 23.517], [5.024, 0.684, 16.796], [8.081, 2.008, 16.326], [6.444, 7.471, 19.222], [8.866, 4.331, 19.917], [3.648, 4.419, 21.986], [6.237, 2.671, 23.084], [4.765, 9.667, 21.695], [6.148, 2.004, 15.593], [9.05, 0.907, 19.936], [7.614, 8.405, 16.946], [8.926, 8.163, 19.816], [3.895, 4.259, 19.846], [5.52, 1.189, 12.892], [-0.166, 7.916, 23.512], [3.36, 3.289, 15.803], [5.088, 0.919, 23.509], [8.9, 7.914, 21.984], [5.081, 4.419, 23.516], [7.23, 9.305, 18.599], [3.654, 0.921, 21.983], [2.273, 7.916, 23.454], [6.232, 6.168, 23.087], [4.77, 2.672, 21.694], [9.625, 7.897, 16.758], [4.762, 6.17, 21.7], [-0.069, 9.854, 19.53], [2.243, 9.666, 21.498], [4.798, 6.138, 19.284], [0.364, 7.364, 14.238], [9.54, 6.227, 17.952], [0.985, 9.663, 23.079], [6.884, 0.857, 17.859], [7.495, 9.666, 21.5], [2.633, 2.667, 18.994], [-0.169, 4.414, 23.513], [8.905, 0.915, 21.982], [6.235, 9.668, 23.081], [3.724, 1.004, 19.848], [9.165, 0.893, 15.265], [0.981, 6.163, 23.083], [3.749, 7.855, 19.923], [3.283, 9.671, 19.034], [5.955, 2.806, 19.484], [3.722, 7.367, 15.581], [1.709, 3.838, 14.642], [3.045, 10.478, 17.213], [0.546, 6.499, 10.894], [9.002, 7.193, 14.997], [1.528, 6.288, 19.132], [4.525, 4.77, 15.408], [0.936, 6.481, 15.929], [0.365, 8.99, 15.498], [2.119, 8.123, 13.334], [6.467, 4.121, 14.606], [7.628, 9.4, 14.157], [0.647, 0.537, 16.432], [8.367, 3.791, 15.532], [10.432, 4.42, 16.315]]}, "run_times": ["melt and quench of 2 cells with the learned potential PET-MAD, 64 runs (160 atoms): 3,443 to 6,582 s each on 4 vCPUs (AMD EPYC, Intel Xeon).", "r²SCAN relaxation, 127 runs (160 atoms): 231 to 2,718 s each on 16 vCPUs (AMD EPYC, Intel Xeon).", "HSE06 single point, 4 runs (160 atoms): 812 to 946 s each on 16 vCPUs (Intel Xeon)."]}